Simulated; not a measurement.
{"series": "Permittivity and gap: Ruddlesden–Popper Sr₅Ti₄O₁₃ with n times 1 Pb for Sr, in the lowest arrangement found, stress-free", "what_changes": "the share", "about": "These values are gathered from the members' own records, and the series may have further members that aren't given here. A pair of members is compared in the methods that have both. The methods disagree on it if two put it in opposite orders, each by more than any stated margin, and it's otherwise too close to tell if one is within that margin. Signs are counted likewise. A percentage is null where the mean size is within the margin. Agreement between methods doesn't show that they're right.", "quantities": [{"quantity": "1000 over the mean static permittivity", "methods_and_checks": [{"for": ["n = 0"], "about": "DFT in VASP at 0 K, in small ordered cells, from structures that the learned potential PET-MAD proposed. Each functional has its own relaxations. A ferroelectric cell's permittivity is that of one frozen domain. So a dopant or strain that makes it more polar can lower it here, and yet raise it at room temperature, by bringing the Curie point nearer. No such permittivity has a check against measurements. Of the checks against measurements that bear on such cells, r²SCAN+rVV10 passed 2 and missed 2, as the members' records say."}, {"for": ["n = 1 in 2 formula units, Sr₉PbTi₈O₂₆", "n = 2 in 2 formula units, Sr₈Pb₂Ti₈O₂₆", "n = 4 in 2 formula units, Sr₆Pb₄Ti₈O₂₆"], "about": "DFT in VASP at 0 K, in small ordered cells, from structures that the learned potential PET-MAD proposed. Each functional has its own relaxations. A ferroelectric cell's permittivity is that of one frozen domain. So a dopant or strain that makes it more polar can lower it here, and yet raise it at room temperature, by bringing the Curie point nearer. No such permittivity has a check against measurements. Of the checks against measurements that bear on such cells, r²SCAN+rVV10 passed 2 and missed 3, as the members' records say. It missed the check of changes with doping and alloying. A doped cell is one arrangement in one shape of cell, either of which can decide the sign of a change."}]}, {"quantity": "the permittivity between fields of ±1 MV/cm along the most polarisable axis", "methods_and_checks": [{"for": ["n = 0"], "about": "DFT in VASP at 0 K, in small ordered cells, from structures that the learned potential PET-MAD proposed. Each functional has its own relaxations. Of the checks against measurements that bear on such cells, r²SCAN+rVV10 passed none and missed 1, as the members' records say."}, {"for": ["n = 1 in 2 formula units, Sr₉PbTi₈O₂₆", "n = 2 in 2 formula units, Sr₈Pb₂Ti₈O₂₆", "n = 4 in 2 formula units, Sr₆Pb₄Ti₈O₂₆"], "about": "DFT in VASP at 0 K, in small ordered cells, from structures that the learned potential PET-MAD proposed. Each functional has its own relaxations. Of the checks against measurements that bear on such cells, r²SCAN+rVV10 passed none and missed 1, as the members' records say. A doped cell is one arrangement in one shape of cell, either of which can decide the sign of a change."}], "agreement": {"margin": 4.8, "all methods": {"on_each_pair's_order": {"agree": 5, "disagree": 0, "too_close_to_tell": 1}}, "LDA against r²SCAN+rVV10": {"on_each_pair's_order": {"agree": 5, "disagree": 0, "too_close_to_tell": 1}, "mean_difference": -11.8, "mean_absolute_difference_as_percent_of_the_mean_size": 8.5}}}, {"quantity": "the gap, in eV", "methods_and_checks": [{"for": ["n = 0"], "about": "DFT in VASP at 0 K, in small ordered cells, from structures that the learned potential PET-MAD proposed. Each functional has its own relaxations, but for the hybrids and any G₀W₀, which are on the r²SCAN+rVV10 structures. Of the checks against measurements that bear on such cells, HSE06 passed 1 and missed none, as the members' records say."}, {"for": ["n = 1 in 2 formula units, Sr₉PbTi₈O₂₆", "n = 2 in 2 formula units, Sr₈Pb₂Ti₈O₂₆", "n = 4 in 2 formula units, Sr₆Pb₄Ti₈O₂₆"], "about": "DFT in VASP at 0 K, in small ordered cells, from structures that the learned potential PET-MAD proposed. Each functional has its own relaxations, but for the hybrids and any G₀W₀, which are on the r²SCAN+rVV10 structures. Of the checks against measurements that bear on such cells, HSE06 passed 1 and missed none, as the members' records say. A doped cell is one arrangement in one shape of cell, either of which can decide the sign of a change."}], "agreement": {"margin": 0.02, "all methods": {"on_each_pair's_order": {"agree": 5, "disagree": 0, "too_close_to_tell": 1}}, "LDA against r²SCAN+rVV10": {"on_each_pair's_order": {"agree": 6, "disagree": 0}, "mean_difference": -0.47, "mean_absolute_difference_as_percent_of_the_mean_size": 23.1}, "HSE06 against r²SCAN+rVV10": {"on_each_pair's_order": {"agree": 6, "disagree": 0}, "mean_difference": 0.93, "mean_absolute_difference_as_percent_of_the_mean_size": 45.7}, "dielectric-dependent hybrid against r²SCAN+rVV10": {"on_each_pair's_order": {"agree": 6, "disagree": 0}, "mean_difference": 0.945, "mean_absolute_difference_as_percent_of_the_mean_size": 46.4}}}]}